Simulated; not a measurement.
{"formula": "Rb3Na2CuF9", "space_group": "P-3m1", "property": "a calculation that gave no result", "of": {"calculation": "the spins' linear response", "settings": {"transition": "Curie", "functional": "r2SCAN"}}, "method": {"name": "the spins' linear response, for the crystal as relaxed in r²SCAN", "program": "dft"}, "notes": ["The remaining notes are on the crystal's structure and ground state.", "Without a U, r²SCAN can turn an insulating oxide or halide with moments into a metal.", "r²SCAN can give a metal moments that are too large, or that the real one lacks, and can choose the wrong order."], "structure": {"cell": {"a": 5.916, "c": 7.499}, "sites": [["Rb", "1a", 0, 0, 0], ["Rb", "2d", "1/3", "2/3", 0.3227], ["Na", "2d", "1/3", "2/3", 0.8106], ["Cu", "1b", 0, 0, 0.5], ["F", "3e", 0.5, 0, 0], ["F", "6i", 0.1503, 0.8497, 0.6442]], "relaxed_in": "r²SCAN", "starting_structure": "a calculated one from the Alexandria database"}, "ground_state": {"method": "r²SCAN", "program": "dft", "energy_above_hull_meV_per_atom": 34, "magnetic_order": "ferromagnetic"}, "notes_on_the_results": {"notes": ["The calculation in r²SCAN gave no ordering temperature. The response couldn't be completed, as happens where a moment dies on the finer mesh or the state is unstable, so there are no values.", "The remaining notes are on the crystal's structure and ground state.", "The ground state's Fermi level lies less than 0.1 eV below a gap of about 1.9 eV, with 1 hole between them for every 15 atoms."]}, "run_times": {"this_calculation": ["r²SCAN single point with exchange couplings, stopped by an error (15 atoms, 525 k-points, spin-polarised): 6.5 min on 16 vCPUs (Intel Xeon)."]}}